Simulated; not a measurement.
{"material": "amorphous Al₅₂La₄₈ oxynitride with 41% N", "family": "amorphous high-κ oxides", "design": {"base": "Al", "second": "La", "second_percent": 48, "third": null, "third_percent": 0, "fourth": null, "fourth_percent": 0, "nitrogen": 41}, "nominal_atomic_percent": {"Al": 23.16, "La": 21.38, "N": 22.74, "O": 32.72}, "method": "One cell of this glass, which learned potentials quenched from the melt and DFT then relaxed. One cell's values scatter about the glass's. Springs kept the hot anions from pairing. So fast a quench leaves more disorder than a real glass has, and the composition may really crystallise or unmix. VASP then calculated the cells in r²SCAN+rVV10 at one k-point, without spin. A cell counts as relaxed if no force is over 0.15 eV/Å. A learned potential proposes how the ions follow a strain or a field, and directions in which it slides are pinned. That can leave one cell's modulus a fifth too high. The moduli are Voigt's averages, an upper bound. Neighbours are counted within 1.32 times the cation's usual distance to its three nearest anions, and their means are over the cations. The mean bond length averages each kind of bond's median. The formation energy is from the elements' crystals and molecules, whose runs had their own cutoff and k-meshes, with no correction. The electrons' responses are plain r²SCAN's. The spectrum is of independent electrons on a finer mesh, with the empty bands raised by HSE06's shift. Tauc's line is fitted where α is 30,000 to 200,000 per cm, and no gap is given where it ends well below the cells' lowest transitions. The index is at 633 nm, from ε∞ in a finite field, with that spectrum's dispersion.", "check_against_measurements": {"summary": "Against measurements on dense films and bulk glasses of oxides and oxynitrides, this method's mean error, and its root-mean-square error in a change, were: density 1% low and 5% (45 cases); Young's modulus 18% low and 21% (29 cases); index 1% high and 3% (34 cases); dielectric constant κ 3% low and 37% (76 cases); Tauc gap 13% low and 23% (31 cases, and 1 with no value). Over amorphous materials of all sorts, they were 1% high and 2% for 50 bond lengths, and 1% high and 13% for 53 coordination numbers. No formation energy or thermal conductivity was compared.", "properties": {"density": {"bar": "met", "least_change_taken_as_resolved": "12%"}, "Young's modulus": {"bar": "missed, with an error in a change of 21% (23% among films), against a bar of 11% and 64% for predicting no change", "least_change_taken_as_resolved": "26%"}, "refractive index": {"bar": "missed, with an error in a change of 4.1% among films, against a bar of 3.5% and 19% for predicting no change", "least_change_taken_as_resolved": "7%"}, "dielectric constant κ": {"bar": "missed, with an error in a change of 37% (45% among films), against a bar of 15% and 90% for predicting no change", "least_change_taken_as_resolved": "57%"}, "Tauc gap": {"bar": "missed, with an error in a change of 23%, against a bar of 9% and 39% for predicting no change", "least_change_taken_as_resolved": "26%"}, "mean bond length": {"bar": "missed, with an error in a change of 2.7% among films, against a bar of 2% and 22% for predicting no change", "least_change_taken_as_resolved": "4%"}, "mean coordination number": {"bar": "missed, with an error in a change of 13% (15% among films), against a bar of 10% and 69% for predicting no change", "least_change_taken_as_resolved": "17%"}}}, "known_limit": "In the comparison with measurements, five of nine films with much La or Zr had a calculated κ of 1.6 to 1.8 times the measured one, though two of LaLuO₃ had a third too little. So a rise in κ that comes from adding either may not be real.", "atoms_in_the_cell": {"Al": 23, "La": 21, "N": 22, "O": 33}, "density_g_per_cm3": 5.119, "youngs_modulus_gpa": 124.523, "mean_coordination": 5.295, "mean_bond_length_angstrom": 2.266, "formation_energy_ev_per_atom": -2.62, "bulk_modulus_gpa": 105.446, "shear_modulus_gpa": 47.777, "failures": [], "structure_from_the_learned_potential": {"cubic_cell_side_angstrom": 11.236, "positions_angstrom": {"Al": [[7.764, 4.561, 2.638], [1.354, 1.74, 3.521], [7.858, 2.902, 0.037], [9.295, 2.006, 2.46], [8.794, 7.054, 1.055], [1.284, 10.197, 5.194], [2.31, 2.677, 6.201], [5.984, 5.854, 0.912], [11.189, 1.426, 6.294], [9.092, 6.166, 6.944], [3.384, 10.581, 7.764], [11.053, 7.586, 5.947], [6.216, 5.94, 5.576], [5.117, 1.687, 6.046], [1.481, 7.389, 3.242], [0.348, 8.314, 0.66], [7.091, 0.116, 1.153], [9.014, 0.95, 8.189], [9.79, 3.362, 8.596], [6.224, 9.006, 0.684], [4.894, 8.088, 9.313], [7.364, 11.006, 3.657], [9.484, 9.916, 6.066]], "La": [[3.051, 6.636, 0.146], [8.386, 7.514, 3.969], [8.52, 9.056, 9.277], [0.763, 3.731, 0.942], [7.768, 3.203, 5.854], [10.793, 4.591, 4.015], [4.513, 4.64, 8.252], [6.091, 1.103, 9.193], [4.185, 0.433, 3.513], [4.425, 3.137, 0.691], [10.695, 10.303, 3.016], [10.444, 0.816, 10.978], [4.757, 8.071, 3.076], [3.393, 4.716, 3.787], [7.576, 5.641, 9.442], [0.628, 9.405, 8.707], [2.728, 10.493, 0.494], [6.192, 9.814, 6.191], [3.229, 7.637, 6.403], [0.849, 5.523, 8.862], [2.119, 2.127, 9.326]], "N": [[1.765, 11.213, 3.705], [8.31, 2.442, 9.452], [8.342, 9.788, 4.654], [6.983, 7.417, 1.39], [1.132, 5.575, 2.787], [7.026, 4.291, 0.968], [1.871, 8.364, 1.71], [4.611, 8.704, 11.05], [4.479, 5.687, 1.96], [9.966, 6.204, 5.349], [9.651, 8.348, 7.078], [10.144, 10.98, 8.953], [6.337, 0.82, 4.875], [2.36, 4.384, 10.693], [6.12, 10.212, 2.287], [7.351, 5.507, 6.932], [10.867, 10.999, 5.645], [9.722, 2.238, 7.046], [0.561, 8.522, 4.535], [3.736, 2.424, 5.138], [9.794, 5.169, 8.322], [8.522, 0.405, 2.295]], "O": [[1.041, 7.242, 7.196], [5.4, 5.608, 10.444], [6.655, 1.608, 0.321], [0.83, 2.637, 5.08], [6.615, 7.821, 8.89], [0.766, 7.475, 10.361], [1.349, 1.408, 0.139], [0.248, 9.994, 0.088], [2.34, 2.868, 2.557], [1.517, 1.397, 7.162], [11.195, 3.088, 9.633], [2.152, 9.874, 6.723], [10.044, 8.195, 1.647], [4.511, 9.216, 7.945], [2.563, 10.829, 9.295], [3.648, 6.854, 8.758], [7.684, 11.083, 7.729], [7.278, 10.21, 11.008], [4.554, 5.579, 5.997], [4.328, 9.587, 4.837], [4.587, 0.49, 7.276], [3.001, 7.058, 4.181], [10.994, 1.762, 2.745], [5.99, 2.736, 7.192], [8.659, 3.251, 3.503], [6.894, 5.083, 4.125], [9.079, 5.75, 2.334], [8.973, 7.068, 10.555], [4.078, 0.939, 1.235], [6.25, 7.606, 4.975], [9.414, 2.775, 0.873], [2.371, 3.956, 7.455], [4.492, 2.622, 9.656]]}}, "structure_relaxed_by_dft": {"cubic_cell_side_angstrom": 11.236, "positions_angstrom": {"Al": [[7.757, 4.545, 2.65], [1.336, 1.74, 3.523], [7.858, 2.899, 0.048], [9.28, 2.002, 2.476], [8.799, 7.026, 1.047], [1.28, 10.187, 5.196], [2.332, 2.664, 6.2], [5.983, 5.843, 0.915], [11.21, 1.412, 6.31], [9.088, 6.24, 6.941], [3.385, 10.606, 7.75], [11.061, 7.569, 5.93], [6.201, 5.966, 5.562], [5.167, 1.696, 6.03], [1.46, 7.398, 3.243], [0.35, 8.304, 0.667], [7.074, 0.111, 1.147], [9.027, 0.948, 8.195], [9.789, 3.366, 8.608], [6.227, 8.995, 0.677], [4.892, 8.124, 9.316], [7.36, 10.988, 3.645], [9.485, 9.901, 6.068]], "La": [[3.051, 6.622, 0.148], [8.387, 7.518, 3.95], [8.53, 9.058, 9.3], [0.762, 3.751, 0.942], [7.852, 3.307, 5.912], [10.789, 4.584, 3.998], [4.503, 4.64, 8.238], [6.105, 1.112, 9.171], [4.166, 0.427, 3.531], [4.442, 3.135, 0.685], [10.681, 10.303, 3.01], [10.428, 0.81, 11.013], [4.725, 8.082, 3.048], [3.371, 4.727, 3.784], [7.571, 5.651, 9.434], [0.625, 9.417, 8.703], [2.725, 10.486, 0.491], [6.192, 9.809, 6.185], [3.243, 7.655, 6.397], [0.828, 5.521, 8.852], [2.104, 2.129, 9.342]], "N": [[1.757, 11.214, 3.713], [8.319, 2.446, 9.462], [8.365, 9.785, 4.641], [6.989, 7.4, 1.365], [1.113, 5.592, 2.784], [7.0, 4.271, 0.984], [1.88, 8.365, 1.714], [4.6, 8.692, 11.073], [4.467, 5.68, 1.952], [9.966, 6.189, 5.332], [9.638, 8.317, 7.062], [10.174, 10.996, 8.969], [6.319, 0.768, 4.864], [2.356, 4.38, 10.703], [6.123, 10.183, 2.28], [7.336, 5.585, 6.933], [10.875, 10.982, 5.672], [9.755, 2.233, 7.073], [0.552, 8.523, 4.529], [3.767, 2.431, 5.139], [9.772, 5.16, 8.278], [8.52, 0.392, 2.28]], "O": [[1.047, 7.226, 7.179], [5.396, 5.57, 10.45], [6.658, 1.605, 0.311], [0.847, 2.628, 5.088], [6.618, 7.855, 8.939], [0.772, 7.474, 10.364], [1.336, 1.395, 0.148], [0.222, 9.982, 0.104], [2.334, 2.862, 2.564], [1.555, 1.378, 7.16], [11.188, 3.136, 9.657], [2.152, 9.874, 6.729], [10.046, 8.176, 1.65], [4.518, 9.248, 7.953], [2.568, 10.832, 9.292], [3.674, 6.869, 8.755], [7.706, 11.061, 7.751], [7.271, 10.208, 10.997], [4.545, 5.585, 5.981], [4.301, 9.578, 4.842], [4.597, 0.513, 7.26], [2.974, 7.053, 4.185], [10.977, 1.764, 2.763], [6.044, 2.74, 7.18], [8.63, 3.232, 3.525], [6.901, 5.114, 4.124], [9.076, 5.722, 2.313], [9.019, 7.032, 10.554], [4.082, 0.929, 1.218], [6.237, 7.631, 4.965], [9.406, 2.785, 0.895], [2.358, 3.964, 7.441], [4.485, 2.616, 9.637]]}}, "run_times": ["melt and quench on the learned potential PET-MAD-S 1.6 (with VASP's single points, to correct its pressure), 6 runs (99 to 101 atoms): 7,029 to 7,885 s each on 4 vCPUs (AMD EPYC).", "r²SCAN+rVV10 relaxation in VASP, 6 runs (99 to 101 atoms): 502 to 3,657 s each on 16 vCPUs (AMD EPYC).", "r²SCAN response to a field in VASP, 4 runs (101 atoms): 2,677 to 4,606 s each on 16 vCPUs (AMD EPYC).", "r²SCAN+rVV10 force constants in VASP, 4 runs (101 atoms): 706 to 1,269 s each on 16 vCPUs (AMD EPYC).", "r²SCAN+rVV10 elastic constants in VASP, 6 runs (99 to 101 atoms): 1,269 to 2,046 s each on 16 vCPUs (AMD EPYC, Intel Xeon).", "HSE06 levels in VASP, 4 runs (101 atoms): 412 to 685 s each on 16 vCPUs (AMD EPYC).", "r²SCAN optical spectrum in VASP, 4 runs (101 atoms): 1,125 to 1,228 s each on 16 vCPUs (AMD EPYC)."]}